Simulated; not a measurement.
{"formula": "CsIrPbH6", "space_group": "P3m1", "property": "electric field gradients and quadrupole couplings", "method": {"name": "r²SCAN", "program": "dft", "known_error": "These runs use's own PAW data, which differ from the ground state's."}, "notes": ["The gradients are for atoms at rest. Vzz is the tensor's principal value of largest size. A coupling is the size of eQVzz/h, for the isotope's tabulated quadrupole moment Q (Stone, IAEA, INDC(NDS)-0833, 2021). A site's number counts its element's sites in the structure's order.", "Spin–orbit coupling is left out, which can move the gradients at and beside Ir and Pb. In our tests it moved some heavy elements' by next to nothing, and Bi's in Bi₂Se₃ by over half.", "We haven't compared a gradient at Pb with measurement, so the known error doesn't cover it.", "Our tests had no ²H.", "The remaining notes are on the crystal's structure and ground state.", "The gap in r²SCAN is typically 20 to 30% too narrow, by our tests.", "With spin–orbit coupling a gap in r²SCAN is usually too narrow, so it needn't be nearer the real one than the gap without."], "structure": {"cell": {"a": 5.155, "c": 6.131}, "sites": [["Cs", "1a", 0, 0, 0], ["Ir", "1b", "1/3", "2/3", 0.4173], ["Pb", "1c", "2/3", "1/3", 0.5354], ["H", "3d", 0.1792, 0.8208, 0.5662], ["H", "3d", 0.4821, 0.5179, 0.2474]], "relaxed_in": "r²SCAN", "starting_structure": "a calculated one from the Alexandria database"}, "values": {"sites": {"Cs": {"Vzz_1e21_V_per_m2": -2.88, "asymmetry": 0.0, "isotope": "133Cs", "quadrupole_coupling_size_MHz": 0.239, "highest_NQR_line_MHz": 0.051}, "Ir": {"Vzz_1e21_V_per_m2": -8.01, "asymmetry": 0.0, "Vzz_axis": "along c", "isotope": "191Ir", "quadrupole_coupling_size_MHz": 158, "highest_NQR_line_MHz": 79.0}, "Pb": {"Vzz_1e21_V_per_m2": 3.87, "asymmetry": 0.0}, "H1": {"Vzz_1e21_V_per_m2": 1.28, "asymmetry": 0.19, "isotope": "2H", "quadrupole_coupling_size_MHz": 0.089, "highest_NQR_line_MHz": 0.071}, "H2": {"Vzz_1e21_V_per_m2": 1.11, "asymmetry": 0.07, "isotope": "2H", "quadrupole_coupling_size_MHz": 0.077, "highest_NQR_line_MHz": 0.059}}}, "ground_state": {"method": "r²SCAN", "program": "dft", "energy_above_hull_meV_per_atom": 0, "magnetic_order": "none"}, "notes_on_the_results": {"notes": ["By Löwdin's projections in the DFT code, Ir's d orbitals hold 7.97 electrons, and dxy + dx²−y² − (dxz + dyz)/2 − dz² is −0.06, with z along the axis of Vzz. These counts move charge from anions to cations, so they compare only between sites with like neighbours, and to about 0.03 electron. A positive imbalance makes Vzz more positive, but uneven p orbitals, which aren't counted, often outweigh it.", "The gradient at Ir is less sure than the known error says."]}, "run_times": {"this_property": ["r²SCAN single point with electric field gradients (9 atoms, 288 k-points): 14 s on 4 vCPUs (Intel Xeon).", "r²SCAN single point (9 atoms, 288 k-points): 10 s on 4 vCPUs (Intel Xeon).", "Together these used 96 vCPU-seconds."]}}